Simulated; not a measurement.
{"formula": "La5Pt3", "space_group": "P6_3/mcm", "property": "Bader charges", "method": {"name": "r²SCAN, with Bader's analysis of the density", "program": "our DFT code", "known_error": "In our tests on over 100 crystals, our DFT code's and VASP's mean charges of an element differed by 0.01 e in the median, and by about 0.3 e at most, in perchlorates, where our DFT code's match a calculation with all the electrons."}, "notes": ["Sites are numbered by element in the order of the structure's list, and are given only where an element's atoms differ by 0.05 e or more.", "A Bader charge is not an oxidation state: in a salt it's usually smaller, and in an alloy it also counts how the atoms share the space.", "Our own script averages the atoms' charges, and gives any maximum of the density on a bond between two like atoms of a non-metal or metalloid to those atoms.", "Electrons between the atoms, as in an electride, count as an atom's unless the density has a maximum there.", "The values leave out spin–orbit coupling."], "values": {"mean_charges_e": {"La": 1.18, "Pt": -1.97}, "charges_of_unlike_sites_e": {"La1": 1.3, "La2": 1.1}, "mean_basin_volumes_Å3": {"La": 25.2, "Pt": 32.6}}, "structure": {"cell": {"a": 8.614, "c": 6.97}, "sites": [["La", "4d", "1/3", "2/3", 0], ["La", "6g", 0.2502, 0, 0.25], ["Pt", "6g", 0.6111, 0, 0.25]], "relaxed_in": "r²SCAN", "starting_structure": "a calculated one from the Alexandria database"}, "ground_state": {"method": "r²SCAN", "program": "our DFT code", "energy_above_hull_meV_per_atom": 33, "magnetic_order": "none"}, "run_times": {"this_property": ["Our DFT code, r²SCAN single point with Bader charges (16 atoms, 252 k-points): 71 s on 4 vCPUs (Intel Xeon)."]}}